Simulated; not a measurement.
{"series": "Exchange of Me in InMe2Z with H2O, in the gas", "what_changes": "the ligand Z, which stays", "about": "These values are gathered from the members' own records, and the series may have further members that aren't given here. A pair of members is compared in the methods that have both. The methods disagree on it if two put it in opposite orders, each by more than any stated margin, and it's otherwise too close to tell if one is within that margin. Signs are counted likewise. A percentage is null where the mean size is within the margin. Agreement between methods doesn't show that they're right.", "quantities": [{"quantity": "the reaction's enthalpy at 298 K, in kJ/mol", "methods_and_checks": ["Single points, in Gaussian bases, on PBE0-D3(BJ) structures, with shared vibrational and spin–orbit terms. CCSD(T) is in a triple-zeta basis, with MP2's correction to quadruple zeta. A member may never have been made. The check that follows covers only the members that are marked as within it. On 30 measured exchange enthalpies (nearly all the mean, per ligand, of replacing all of a centre's halides, methyls or hydrides with HF or water), ωB97M-V is off by a mean of 5 kJ/mol (11%), and passes the marks that were set beforehand."], "members": [{"member": "InMe3 (Z = Me)", "ωB97M-V": -68.8, "PBE0-D3(BJ)": -66.1, "r²SCAN-D4": -78.8, "ωB97M(2)": -73.2, "CCSD(T)": -69.5}, {"member": "InMe2Cl (Z = Cl)", "ωB97M-V": -49.6, "PBE0-D3(BJ)": -46.4, "r²SCAN-D4": -57.8, "ωB97M(2)": -53.7, "CCSD(T)": -49.4}, {"member": "InMe2(OiPr) (Z = OiPr, isopropoxo)", "ωB97M-V": -52.6, "PBE0-D3(BJ)": -49.7, "r²SCAN-D4": -61.1, "ωB97M(2)": -55.8, "CCSD(T)": -52.1}, {"member": "InMe2(dmp) (Z = dmp, 3-dimethylaminopropyl)", "ωB97M-V": -72.2, "PBE0-D3(BJ)": -69.5, "r²SCAN-D4": -81.7, "ωB97M(2)": -76.0, "CCSD(T)": -72.5}], "agreement": {"margin": 4.0, "all methods": {"on_each_member's_sign": {"agree": 4, "disagree": 0}, "on_each_pair's_order": {"agree": 4, "disagree": 0, "too_close_to_tell": 2}}, "PBE0-D3(BJ) against ωB97M-V": {"on_each_member's_sign": {"agree": 4, "disagree": 0}, "on_each_pair's_order": {"agree": 4, "disagree": 0, "too_close_to_tell": 2}, "mean_difference": 2.88, "mean_absolute_difference_as_percent_of_the_mean_size": 4.7, "mean_absolute_difference_in_changes_between_members_as_percent_of_their_mean_size": 2.0}, "r²SCAN-D4 against ωB97M-V": {"on_each_member's_sign": {"agree": 4, "disagree": 0}, "on_each_pair's_order": {"agree": 4, "disagree": 0, "too_close_to_tell": 2}, "mean_difference": -9.05, "mean_absolute_difference_as_percent_of_the_mean_size": 14.9, "mean_absolute_difference_in_changes_between_members_as_percent_of_their_mean_size": 7.6}, "ωB97M(2) against ωB97M-V": {"on_each_member's_sign": {"agree": 4, "disagree": 0}, "on_each_pair's_order": {"agree": 4, "disagree": 0, "too_close_to_tell": 2}, "mean_difference": -3.88, "mean_absolute_difference_as_percent_of_the_mean_size": 6.4, "mean_absolute_difference_in_changes_between_members_as_percent_of_their_mean_size": 4.6}, "CCSD(T) against ωB97M-V": {"on_each_member's_sign": {"agree": 4, "disagree": 0}, "on_each_pair's_order": {"agree": 4, "disagree": 0, "too_close_to_tell": 2}, "mean_difference": -0.075, "mean_absolute_difference_as_percent_of_the_mean_size": 0.7, "mean_absolute_difference_in_changes_between_members_as_percent_of_their_mean_size": 4.9}}}, {"quantity": "the saddle point's enthalpy over the separate reactants at 298 K, in kJ/mol", "methods_and_checks": ["Single points, in Gaussian bases, on PBE0-D3(BJ) structures, with shared vibrational and spin–orbit terms. CCSD(T) is in a triple-zeta basis, with MP2's correction to quadruple zeta. A member may never have been made. The check that follows covers only the members that are marked as within it. A check on 9 measured activation energies (of β-hydride elimination from alkyls of B, Al and Ga, and of the decay of SiH4, Si2H6 and GeH4) missed its marks, as only 5 gave a saddle in PBE0. With ωB97M-V added for such saddles, 9 of the same cases give one, and ωB97M-V is off by a mean of 10 kJ/mol (6.3%), and most on Si2H6, whose saddle lies under its products. Its changes between like molecules are 83% off, and too few are clear for a verdict. Any complex of the two reactants isn't calculated here. Where a Lewis acid meets a base such as NH3 or H2O, the barrier from their complex can be higher by 100 kJ/mol or more."], "members": [{"member": "InMe3 (Z = Me)", "ωB97M-V": 40.1, "PBE0-D3(BJ)": 32.6, "r²SCAN-D4": 18.1, "ωB97M(2)": 41.0, "CCSD(T)": 43.9}, {"member": "InMe2Cl (Z = Cl)", "ωB97M-V": 58.7, "PBE0-D3(BJ)": 52.1, "r²SCAN-D4": 38.9, "ωB97M(2)": 59.7, "CCSD(T)": 63.7}, {"member": "InMe2(OiPr) (Z = OiPr, isopropoxo)", "ωB97M-V": 58.0, "PBE0-D3(BJ)": 51.5, "r²SCAN-D4": 38.7, "ωB97M(2)": 60.1, "CCSD(T)": 63.3}, {"member": "InMe2(dmp) (Z = dmp, 3-dimethylaminopropyl)", "ωB97M-V": 65.1, "PBE0-D3(BJ)": 57.5, "r²SCAN-D4": 44.4, "ωB97M(2)": 68.6, "CCSD(T)": 71.1}], "agreement": {"margin": 4.0, "all methods": {"on_each_member's_sign": {"agree": 4, "disagree": 0}, "on_each_pair's_order": {"agree": 5, "disagree": 0, "too_close_to_tell": 1}}, "PBE0-D3(BJ) against ωB97M-V": {"on_each_member's_sign": {"agree": 4, "disagree": 0}, "on_each_pair's_order": {"agree": 5, "disagree": 0, "too_close_to_tell": 1}, "mean_difference": -7.05, "mean_absolute_difference_as_percent_of_the_mean_size": 12.7, "mean_absolute_difference_in_changes_between_members_as_percent_of_their_mean_size": 5.5}, "r²SCAN-D4 against ωB97M-V": {"on_each_member's_sign": {"agree": 4, "disagree": 0}, "on_each_pair's_order": {"agree": 5, "disagree": 0, "too_close_to_tell": 1}, "mean_difference": -20.4, "mean_absolute_difference_as_percent_of_the_mean_size": 36.9, "mean_absolute_difference_in_changes_between_members_as_percent_of_their_mean_size": 11.9}, "ωB97M(2) against ωB97M-V": {"on_each_member's_sign": {"agree": 4, "disagree": 0}, "on_each_pair's_order": {"agree": 5, "disagree": 0, "too_close_to_tell": 1}, "mean_difference": 1.88, "mean_absolute_difference_as_percent_of_the_mean_size": 3.4, "mean_absolute_difference_in_changes_between_members_as_percent_of_their_mean_size": 11.8}, "CCSD(T) against ωB97M-V": {"on_each_member's_sign": {"agree": 4, "disagree": 0}, "on_each_pair's_order": {"agree": 5, "disagree": 0, "too_close_to_tell": 1}, "mean_difference": 5.02, "mean_absolute_difference_as_percent_of_the_mean_size": 9.1, "mean_absolute_difference_in_changes_between_members_as_percent_of_their_mean_size": 9.1}}}]}